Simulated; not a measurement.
{"film": "amorphous In–La oxide (In:La = 5:1)", "defect": "one added H", "series": "Added H atoms in amorphous In–La oxide (In:La = 5:1), from site to site", "method": "Plane-wave PAW DFT in our DFT code, at the one k-point (¼, ¼, ¼) and at the film's own fixed lattice. r²SCAN found the structures, with the middle of a smooth cutoff at 330 eV in the searches and then at 540 eV. HSE06, DD-PBE0 and HISS are single points at those structures, at 510 eV. DD-PBE0 has 1/ε∞ = 0.245 of exact exchange, by the film's calculated ε∞, and HISS is a double range-separated hybrid. An even number of electrons was relaxed without spin, and then tested for a lower magnetic state in r²SCAN, but in the hybrids only at saddles with a narrow gap. \"HSE06, relaxed\" is no single point, but has each structure converged again in HSE06. At each charge DFT relaxed starting structures about the site, and for a full shell that stayed there a learned potential proposed more. The lowest form at the site was taken, which needn't be the lowest in the cell. Where hops were searched, it then settled, step by step, into any lower minimum that it reaches with its electrons kept, either over less than 0.2 eV or, if that minimum is no hop away, by a way no higher than its lowest hop. Values are for the settled form unless they say otherwise. H was searched throughout one sphere, of radius 3.5 Å about an O, so its forms lie at different places. At +1 it's a hydroxyl. At −1 it was searched as H⁻ on metal, and separately as a hydroxyl beside two electrons that metals trap within 4.2 Å of the H, and a level takes the lower of those in each method unless it says otherwise. That second search mostly began by drawing two metals together as the O between them made way, or by making room for a lone pair on any Sn, Sb or Ge. It had no learned potential, hops or settling, so how fast its form arises is unknown, and charge 0 wasn't started from it. A formation energy has the Fermi level at the conduction edge, counts O from ½O₂ and H from ½H₂ at rest, and has Kumagai and Oba's correction for a charge's images. A level (q/q′) is the Fermi level at which those charges tie. Levels are counted from the same method's conduction edge in the perfect cell, with its atoms at rest, so a negative one is in the gap and a positive one in the band. That edge is at Γ, from a 2×2×2 mesh. Electrons that spread over more than a quarter of the atoms are the band's, and give no value. Atoms' shares and charges, lengths and harmonic wavenumbers are r²SCAN's. A free energy adds the ideal gas and three modes for each atom that comes or goes, and no other change in the film's vibrations or edges. To see whether the glass itself had relaxed, each full shell's form was undone, with any missing O put back in the best of up to 25 holes. A form one hop away wasn't, and may include such a gain. It's the end of one of the lowest few hops, and others may end lower. A metal counts as bonded to O and to H within 2.65 and 2.45 Å for In and 3.2 and 2.9 Å for La. A bond to O is broken or made if it passes that by 0.15 Å on both sides. Coordinates are in Å from the O, the vacant site, the H or the middle of two H.", "film's_making": "The film is modelled by 6 cubic and periodic cells of 150 atoms, with no surface and no hydrogen of their own. They're fully oxidised (In at +3, La at +3), so no cation dopes them, and they have no carriers. A learned potential cooled each from a melt, at 30 K/ps from 1,900 to 700 K, at no pressure. Its cations began mixed at random, and cells so small can't show whether they would separate. r²SCAN relaxed the cells to zero pressure, though a cube keeps a shear stress, mostly of 1 to 2 GPa, and aged them: it put a vacancy (neutral, and +2) or a proton at each O, or a hydride beside each metal atom, relaxed, undid that and relaxed again, and kept forms that were over 0.04 eV lower with no O–O or metal–metal bond. A wider search can still find lower ones. A sputtered or ALD film isn't made so, and its structure may differ.", "known_errors": "A random sample of defects was repeated, across some tens of amorphous oxides of In or Sn with various other cations. At the same structures, 34 r²SCAN levels differed in VASP by 0.03 eV, and 70 formation energies by 0.05 (root mean squares; 2 and 4% of the gap). From each method's conduction edge, 136 levels lay on average 0.53 eV higher in r²SCAN than in the RPA with G₀W₀'s edge, and 0.38 higher in HSE06 (20 and 14% of G₀W₀'s gap). DD-PBE0's and HISS's differed from the RPA's by 2 and 4% of it (root mean squares), though their gaps are 19 and 23% wider. None of those was a one-electron level, or that of a hydroxyl's own search. At 16 sites in ten oxides with other cations than In, Ga and Zn, about 50% more starts were added to r²SCAN's search for a hydroxyl at −1. Fourteen kept their energy within 0.05 eV. One came out 0.09 eV higher, and one 0.74 lower, which lowers its level by about a third of r²SCAN's gap. The following tests are of the same methods in amorphous In–Ga–Zn oxides. At 34 sites r²SCAN's search was repeated with twice the effort and another seed. Of their 60 forms, 49 kept their energy within 0.05 eV. Seven came out lower, by up to 0.4 eV (about 30% of r²SCAN's gap), and four higher, by up to 0.75. Forms in five compositions were relaxed again in cells eight times as large, in r²SCAN at the lower cutoff and with no new search. Some bare vacancies then gave their electrons to the band, and fell by 0.4 to 1.5 eV (30% of r²SCAN's gap or more), so the small cell can hold forms that a film wouldn't. They were all three neutral ones whose filled level lay within 0.3 eV of the conduction edge, three of 13 from there to 0.7, and seven of nine at +1 within 0.6, but none of 13 deeper forms. With electrons kept at the defect, 39 levels moved by 0.05 eV (root mean square; 4% of that gap), and 81 formation energies by 0.06, but 20 others, in which more than five atoms move over 0.5 Å, by 0.18 (15%). Those tests were made before the hydroxyl was searched at −1. With about twice the starts its energy stayed within 0.05 eV at 17 of 24 sites, fell at six, by up to 0.3 eV (about 25% of r²SCAN's gap), and rose at one, by 0.4. A site then also starts from the whole cell's other minima, which lowered about one in eight, by a median of 0.3 eV and up to 1.2. Others may be missed by as much. In cells eight times as large, 20 forms with two electrons trapped beside one H were relaxed again too. Five of the nine whose filled level lay over r²SCAN's conduction edge or within 0.3 eV of it gave them to the band, but none of 11 deeper ones. With their electrons kept, their levels moved by 0.05 eV (root mean square; 3% of r²SCAN's gap). With the hydroxyl, 13 r²SCAN levels differed in VASP by 0.02 eV (2% of the gap), and 11 lay on average 0.57 eV over the RPA's, HSE06's 0.36 over, DD-PBE0's 0.04 under and HISS's 0.06 over (19, 12, 1 and 2% of G₀W₀'s gap). The correction for images puts its whole charge at the H, which by a model of two point charges lowers its level by about 0.02 eV.", "lab_check": "Nothing that this method gives for defects in this film has been checked against measurements. Against six measured amorphous oxides with Sn or Mg, HSE06's gaps were on average 31% too narrow, and HISS's and DD-PBE0's 12 and 15% off (root mean squares). What follows is of the same method in oxides of In, Ga and Zn alone. We found no measured thermodynamic level or formation energy of this defect in an amorphous film, so those and their trends with composition are unchecked. r²SCAN and HSE06 make H a shallow donor in crystalline ZnO, In₂O₃ and β-Ga₂O₃, as H or muonium is observed to be, while DD-PBE0 and HISS put its (+1/−1) level 0.3 eV under β-Ga₂O₃'s conduction edge. In dense amorphous InGaZnO₄ each method makes the lowest H⁺ stabler than the lowest H⁻ up to the conduction edge, in all eight cells, and in HSE06 no neutral atom was stable at any of 58 sites, as measured carriers and muons imply. A hydroxyl beside two trapped electrons, which was searched after that check, is stabler than the cell's lowest H⁺ at the edge in one of them in DD-PBE0 and HISS, and in none in r²SCAN or HSE06. With no bar set, H⁻'s filled level there (at the 50 or so sites where it stood out from the valence band) was on average 27% shallower in HSE06 than a measured state that grows with H but may be OH's, and 3 to 6% deeper in HISS and DD-PBE0. Five of hydrogen's harmonic wavenumbers in crystalline ZnO and In₂O₃ were 5.3% from measured ones in r²SCAN (root mean square, with the stretches' anharmonicity taken out), which just misses our bar of 5%. HSE06's gap of amorphous InGaZnO₄ is 21% under measured ones, and DD-PBE0's and HISS's are 8 to 9% over.", "cell": {"atoms": "In50 La10 O90", "side_Å": 12.8, "film's_density_g/cm³": 6.82}, "site": "cell 1, site 89, an O that was chosen at random, apart from its cell's others", "cell's_gap_eV": {"r²SCAN": 1.59, "HSE06": 2.47, "DD-PBE0": 3.13, "HISS": 3.3, "HSE06, relaxed": 2.56}, "calculated_static_permittivity_in_the_correction": 17.0, "charges": [{"charge": "+1", "starting_structures": "50, of which 13 went to another place or bonding", "hydrogen_is": "a hydroxyl", "hydrogen": [{"nearest_O_Å": 1.009, "next_O_Å": 1.64, "between_those_O_Å": 2.64, "nearest_O's_metals": "In at 2.17 Å (6 O), In at 2.24 Å (5 O), In at 2.40 Å (5 O)", "Bader_charge_e": 0.62}], "from_the_chosen_site_Å": 3.52, "film's_change": {"furthest_move": "In by 0.82 Å", "move_over_0.5_Å": "1 In and 2 O", "bonds_broken": "2 In–O", "bonds_made": "2 In–O"}, "atoms_within_3.5_Å_xyz": "H 0.00 0.00 0.00; O -0.21 -0.82 0.55; O 0.15 1.20 -1.11; In -0.69 -2.09 -1.13; In 1.84 -1.42 1.24; O 2.66 -0.17 -0.09; La -1.46 2.40 -0.09; O -0.93 1.59 2.25; In -0.93 -0.45 2.82; O -0.22 -0.83 -3.17; La 2.38 2.05 -1.07; In -0.40 1.19 -3.12; O 1.38 -2.64 -1.57; O -2.52 -1.35 -1.94; O -3.39 0.74 0.19; O 0.84 3.31 0.68", "H's_wavenumbers_cm⁻¹": [2870, 1170, 1054], "formation_energy_eV": {"r²SCAN": -1.03, "HSE06": -1.01, "DD-PBE0": -0.71, "HISS": -0.77, "HSE06, relaxed": -0.98}, "of_which_the_images'_correction_in_r²SCAN_eV": 0.07, "to_add_for_a_free_energy_eV": {"for its H, against 0.05 bar of H₂": {"100 °C": 0.43}}}, {"charge": "0", "searched_without": "any start from the hydroxyl beside trapped electrons, which with one electron may be a form too, and the lowest", "starting_structures": "2, of which 2 gave electrons to the conduction band", "no_form": "r²SCAN found none here, and the hybrids weren't tried."}, {"charge": "−1", "searched_as": "H⁻ on metal", "starting_structures": "45, of which 9 went to another place or bonding and 12 gave electrons to the conduction band", "hydrogen_is": "H on metal", "hydrogen": [{"nearest_O_Å": 2.443, "its_metals": "In at 1.84 Å (4 O), In at 2.41 Å (5 O)", "Bader_charge_e": -0.47}], "from_the_chosen_site_Å": 2.45, "film's_change": {"furthest_move": "O by 0.40 Å"}, "atoms_within_3.5_Å_xyz": "H 0.00 0.00 0.00; In 0.90 1.30 -0.95; In 0.38 0.85 2.22; O -2.39 -0.27 0.43; O 0.06 2.36 0.80; In -1.22 -1.81 1.24; O 0.62 -1.19 2.14; O -0.37 -0.61 -2.46; O 2.38 -0.20 -0.96; In 1.09 -1.89 -1.52; O 0.14 -2.90 0.06; In -2.41 -0.39 -1.69; In -2.29 1.86 0.76; O -2.05 1.96 -1.49; O 2.45 1.41 1.94; O -1.74 1.24 2.77", "H's_wavenumbers_cm⁻¹": [1397, 831, 696], "highest_filled_Kohn–Sham_level_with_over_8%_on_H,_where_near_or_over_the_valence_edge_eV": {"r²SCAN": -0.82, "HSE06": -1.54, "DD-PBE0": -2.19, "HISS": -2.23, "HSE06, relaxed": -1.58}, "formation_energy_eV": {"r²SCAN": 1.87, "HSE06": 1.73, "DD-PBE0": 1.43, "HISS": 1.45, "HSE06, relaxed": 1.69}, "of_which_the_images'_correction_in_r²SCAN_eV": 0.08, "a_lower_form_one_hop_away": {"hop": "H moves among the metals", "barrier_in_r²SCAN_eV": 0.64, "formation_energy_eV": {"r²SCAN": 1.8, "HSE06": 1.78, "DD-PBE0": 1.48, "HISS": 1.57, "HSE06, relaxed": 1.74}}, "to_add_for_a_free_energy_eV": {"for its H, against 0.05 bar of H₂": {"100 °C": 0.3, "250 °C": 0.42}}}, {"charge": "−1", "searched_as": "a hydroxyl beside two trapped electrons", "starting_structures": "79, of which 51 gave electrons to the conduction band, 3 trapped their charge elsewhere in the film and 9 went to another place or bonding", "hydrogen_is": "a hydroxyl", "hydrogen": [{"nearest_O_Å": 0.98, "next_O_Å": 1.92, "between_those_O_Å": 2.9, "nearest_O's_metals": "In at 2.21 Å (5 O), In at 2.27 Å (6 O), La at 3.05 Å (8 O)", "Bader_charge_e": 0.58}], "trapped_electrons": {"of_the_highest_filled_level": "In with 5 O has 28% (and gains 0.77 e), In with 4 O has 7% (and gains 0.19 e)", "closest_of_those_metals": "In–In at 3.16 Å, against 3.58 in the perfect film"}, "from_the_chosen_site_Å": 2.14, "film's_change": {"furthest_move": "O by 3.57 Å", "move_over_0.5_Å": "5 O and 1 In", "bonds_broken": "9 In–O", "bonds_made": "8 In–O and 2 La–O"}, "atoms_within_3.5_Å_xyz": "H 0.00 0.00 0.00; O 0.37 0.23 -0.88; O -0.78 -0.66 1.63; In -0.48 -1.61 -1.90; In -1.07 1.34 2.02; In 2.46 0.60 0.90; In -0.75 1.96 -1.68; O 1.03 1.88 1.76; O 2.08 -1.54 1.27; O -1.33 -2.56 -0.23; In 0.24 -2.51 1.42; O -1.36 2.55 0.35; In -2.65 -1.48 0.99; O -1.81 -0.18 -2.68; O 1.51 -2.26 -1.91; O -3.42 0.21 0.05", "H's_wavenumbers_cm⁻¹": [3427, 932, 822], "trapped_electrons'_Kohn–Sham_level_eV": {"r²SCAN": -0.19, "HSE06": -0.59, "DD-PBE0": -1.2, "HISS": -0.92, "HSE06, relaxed": -0.75}, "formation_energy_eV": {"r²SCAN": 0.86, "HSE06": 0.69, "DD-PBE0": 0.4, "HISS": 0.5, "HSE06, relaxed": 0.64}, "of_which_the_images'_correction_in_r²SCAN_eV": 0.05, "relaxed_at_+1,_in_r²SCAN_at_the_lower_cutoff": {"over_the_form_given_at_+1_eV": 1.14, "film's_furthest_atom_from_its_first_place_Å": 3.55}}], "level_(+1/−1)_from_the_conduction_edge_eV": {"r²SCAN": 0.95, "HSE06": 0.85, "DD-PBE0": 0.56, "HISS": 0.63, "HSE06, relaxed": 0.81}, "that_level_with_each_form_at_−1_eV": {"searched as H⁻ on metal": {"r²SCAN": 1.45, "HSE06": 1.37, "DD-PBE0": 1.07, "HISS": 1.11, "HSE06, relaxed": 1.34}, "searched as a hydroxyl beside two trapped electrons": {"r²SCAN": 0.95, "HSE06": 0.85, "DD-PBE0": 0.56, "HISS": 0.63, "HSE06, relaxed": 0.81}}, "that_level_with_the_lower_forms_one_hop_away_eV": {"r²SCAN": 0.95, "HSE06": 0.85, "DD-PBE0": 0.56, "HISS": 0.63, "HSE06, relaxed": 0.81}, "stable_charge_at_the_conduction_edge,_before_any_hop": {"r²SCAN": "+1", "HSE06": "+1", "DD-PBE0": "+1", "HISS": "+1", "HSE06, relaxed": "+1"}, "those_methods_agree_on_it": true, "repeats": [{"method": "Exact exchange with RPA correlation in our DFT code, on r²SCAN's orbitals, with a screening cutoff of 200 eV and at the same k-point and structures. The program warns of so coarse a mesh, but in one InGaZnO₄ cell a 2×2×2 one moved a level and two barriers by under 0.01 eV (about 1% of a barrier). The gap and the edge are G₀W₀'s, on r²SCAN, with a 2×2×2 mesh and a screening cutoff of 100 eV, and the images' correction is r²SCAN's.", "cell's_gap_eV": 2.68, "level_(+1/−1)_with_the_first_form_at_−1,_from_the_conduction_edge_eV": 0.96}], "notes": ["At charge +1, it settled outside the places or the bonding that were searched, and the values are for where it went.", "In the second form at −1, in r²SCAN, the highest filled level lies over the conduction edge or within 0.3 eV of it, so in a larger cell the band may take its electrons.", "In the second form at −1, the film doesn't go back once the defect is undone, but in r²SCAN stays 0.85 eV over where it began."], "note_on_the_runs": "A run of rough relaxations has up to four, with the time of all and the steps of the longest.", "run_times": ["rough r²SCAN relaxations of a search, in our DFT code, 54 runs (150 to 151 atoms): 53 to 1,626 s each on 4 vCPUs (AMD EPYC, AMD EPYC 9755, Intel Xeon).", "relaxations with a learned potential, and not DFT, 2 runs (151 atoms): 6 to 7 s each on one shared H100.", "r²SCAN relaxation and single point, in our DFT code, 6 runs (150 to 151 atoms): 178 to 269 s each on 8 vCPUs (AMD EPYC, AMD EPYC 9755, Intel Xeon).", "single points in HSE06, DD-PBE0, HISS, with the search for lower states, in our DFT code, 4 runs (150 to 151 atoms): 36 to 51 s each on one H100.", "HSE06 relaxation and single point, in our DFT code, 4 runs (150 to 151 atoms): 22 to 27 s each on one H100.", "r²SCAN force constants by finite differences, in our DFT code, 3 runs (151 atoms): 184 to 818 s each on 8 vCPUs (AMD EPYC 9755, Intel Xeon).", "the molecule H₂ in each method, in our DFT code (2 atoms): 108 s on 8 vCPUs (AMD EPYC 9755).", "single point with r²SCAN, then GW, in our DFT code (150 atoms): 44 s on one H100.", "single point with r²SCAN, then the RPA, in our DFT code, 2 runs (151 atoms): 87 to 96 s each on one H100.", "single points in r²SCAN, HSE06, DD-PBE0, HISS, with the search for lower states, in our DFT code (150 atoms): 109 s on one H100.", "single points in HSE06, with the search for lower states, in our DFT code (150 atoms): 38 s on one H100."]}